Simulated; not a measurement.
{"material": "amorphous C₈₂H₁₈ at 2.378 g/cm³", "nominal_atomic_percent": {"C": 82.0, "H": 18.0}, "how_its_cells_were_made": "Learned potentials (NEPs) cooled 6 melts of about 111 atoms (starting temperature 4000 K) at 35 to 560 K/ps, at the stated density. Of several coolings of each, the amorphous one of lowest energy was annealed by the learned potential PET-MAD. The amorphous ones were 5 from NEP89. VASP, in r²SCAN+rVV10 without spin, then relaxed each glass's atoms at 0 K. Springs hindered gas molecules from forming while it was hot. The density is an input. So fast a quench leaves far more dangling bonds than a real film has, and the composition may really crystallise or unmix.", "remarks": ["Some of these results are doubtful; see the notes after them."], "cell": "Number 5 of 5. One cell's values scatter about the glass's.", "atoms_in_the_cell": {"C": 91, "H": 20}, "structure": {"method": "A learned potential's quench, last relaxed in r²SCAN+rVV10 by our DFT code.", "cubic_cell_side_angstrom": 9.195, "positions_angstrom": {"C": [[0.55, 0.19, 0.92], [7.89, 7.4, 4.33], [2.03, 6.84, 0.84], [1.93, 0.08, 0.46], [7.71, 5.11, 2.79], [8.0, 4.4, 4.18], [8.3, 1.72, 7.72], [0.91, 2.73, 9.04], [8.58, 5.56, 4.93], [2.47, 8.7, 6.65], [6.18, 2.59, 8.44], [5.21, 4.93, 2.82], [6.94, 8.56, 2.44], [3.82, 2.05, 6.35], [2.16, 5.58, 0.37], [0.37, 0.7, 2.21], [8.37, 0.98, 6.33], [8.55, 1.57, 2.76], [1.33, 6.15, 6.18], [2.56, 7.97, 9.17], [6.43, 1.37, 9.13], [6.49, 8.69, 6.35], [7.71, 7.89, 1.27], [4.85, 4.07, 6.64], [1.43, 1.71, 6.77], [7.27, 2.84, 7.61], [6.91, 6.91, 0.39], [5.45, 5.14, 7.42], [2.84, 3.95, 8.06], [2.21, 6.35, 7.28], [5.15, 4.84, 4.43], [9.11, 5.26, 2.25], [5.6, 0.8, 0.95], [2.28, 3.24, 0.13], [0.11, 6.75, 4.19], [5.38, 3.5, 9.16], [1.17, 2.59, 5.53], [6.4, 0.61, 2.05], [0.53, 1.24, 5.67], [6.52, 4.8, 1.95], [2.82, 4.06, 2.43], [1.31, 0.33, 4.72], [6.32, 5.62, 0.65], [0.57, 2.04, 7.92], [7.64, 3.84, 6.68], [9.15, 3.29, 0.69], [7.34, 6.4, 5.02], [7.09, 3.63, 5.28], [5.78, 6.21, 6.65], [2.21, 8.31, 2.8], [4.25, 3.97, 2.15], [2.79, 1.02, 6.91], [5.97, 7.55, 7.23], [8.28, 8.11, 8.03], [5.65, 4.9, 8.84], [4.91, 0.76, 4.6], [5.95, 8.74, 4.83], [2.31, 3.52, 3.5], [3.5, 8.4, 3.25], [8.41, 8.92, 0.21], [4.31, 0.17, 0.7], [4.56, 6.27, 2.57], [8.02, 8.76, 6.63], [2.4, 1.15, 4.0], [2.46, 5.28, 8.21], [3.72, 3.39, 7.02], [7.08, 8.41, 3.79], [1.76, 8.37, 5.46], [1.63, 7.11, 2.18], [7.7, 0.92, 8.9], [3.74, 0.46, 3.94], [0.51, 4.33, 1.43], [0.19, 5.33, 6.13], [0.64, 6.36, 2.82], [4.49, 3.13, 1.05], [1.19, 7.15, 5.2], [5.5, 3.57, 5.36], [5.09, 7.41, 4.72], [2.47, 7.69, 7.65], [6.99, 7.41, 8.31], [4.81, 2.05, 5.4], [8.76, 4.55, 7.06], [4.43, 7.3, 3.41], [1.98, 4.36, 1.18], [3.09, 0.97, 0.74], [4.02, 8.14, 0.28], [5.86, 6.14, 5.15], [1.42, 0.31, 3.19], [2.06, 2.56, 4.36], [7.22, 1.68, 2.57], [3.26, 2.32, 0.7]], "H": [[9.09, 4.51, 8.08], [6.69, 2.57, 2.9], [6.07, 0.4, 6.81], [4.06, 6.32, 1.63], [0.67, 3.51, 5.71], [4.08, 5.04, 4.6], [7.44, 6.12, 3.04], [7.58, 1.31, 5.66], [3.04, 1.05, 7.96], [8.57, 8.13, 5.96], [9.09, 7.38, 7.95], [8.1, 3.11, 0.6], [4.7, 7.33, 0.13], [8.57, 7.41, 1.73], [4.28, 7.54, 5.46], [9.02, 2.27, 3.43], [7.34, 2.6, 5.03], [8.77, 3.68, 3.96], [6.56, 3.77, 1.61], [5.01, 7.86, 7.64]]}}, "density": {"method": "It's an input.", "g_per_cm3": 2.38}, "pressure": {"method": "The static pressure at that density, in r²SCAN+rVV10 by our DFT code.", "known_error": "It was within 1.5 GPa of VASP's in 19 films. It depends on the quench, and isn't a prediction of a deposited film's stress.", "gpa": 4.5}, "thermal_conductivity": {"method": "Calculated by the harmonic theory of Allen and Feldman, in r²SCAN+rVV10 without spin, by our plane-wave PAW DFT code. That relaxed the cell's atoms again at its volume, to 0.003 eV/Å, and found its force constants by perturbation theory, at 500 eV and the k-point (¼, ¼, ¼). They were interpolated to 4×4×4 wavevectors. The long-ranged forces of the Born charges are left out in this cell, where the filled and empty levels at that k-point, which may be a defect's, lie within 0.5 eV, and the levels there are smeared by 0.05 eV. A mode's diffusivity sums its couplings to the others by the heat flux, and we gave that sum's delta function a Gaussian's standard deviation of 2.8 meV, which is four spacings of the lower half of the modes. The modes have Bose–Einstein statistics, and the structure is frozen at every temperature. Anharmonicity, the long free paths of sound waves, any electrons' heat and a film's interfaces are left out.", "known_error": "It failed its check, and can read far too low. For 17 films of silicon nitride, silicon and carbon at room temperature, it gave a median 0.7 of the measured value, and 0.4 to 1.0 for eight in ten. It told them apart no better than one constant does. Hydrogenated silicon came out at a third of the measured value, and a bulk diamond-like carbon at under a tenth. Three carbon films read 0.8 to 1.5 at room temperature, and 0.4 to 0.9 at 100 K.", "cautions": ["Some of these results are doubtful; see the notes after them."], "at_300_k_w_per_m_k": 1.55, "along_x_y_and_z_at_300_k_w_per_m_k": [1.39, 1.59, 1.68], "by_temperature_w_per_m_k": {"100 K": 0.403, "150 K": 0.727, "200 K": 1.04, "250 K": 1.32, "300 K": 1.55, "400 K": 1.9, "500 K": 2.14, "600 K": 2.29}, "notes_on_the_results": {"cautions": ["In this cell, halving or doubling the Gaussian changes the value at 100 K by 31%."]}}, "notes_on_the_results": {"remarks": ["1 of the 6 melts ended with crystallites or stacked layers, and is left out."]}, "run_times": ["r²SCAN+rVV10 relaxation, perturbation theory and Allen–Feldman sums in our DFT code (111 atoms): 333 s on 16 vCPUs (AMD EPYC)."]}